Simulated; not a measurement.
{"step": "H2* → 2 H*", "covered_by": "(MeCp)*, 4 in the cell, or 2.5 a nm²", "abbreviations": {"MeCp": "methylcyclopentadienyl, C6H7"}, "face": "Rh(111)", "about": "Part of a network of reactions for the thermal atomic layer deposition of Rh on itself. The slab was cut from the crystal at rev-vdW-DF2's lattice (a = 3.811 Å), and is 6.6 Å thick, with its lowest 50% of atoms held. In rev-vdW-DF2's tests of this slab with Cl, CO and an adatom, a finer k-mesh than the energies' moved an energy of adsorption by up to 0.01 eV (0.6%), a wider cell (where the site was the same) by 0.04 eV (2.1%), and more held layers by 0.06 eV (3.0%), where the percentages are of those energies' mean size. The clean slab has no moment in rev-vdW-DF2, but r²SCAN+rVV10 has a magnetic state that is 3 meV an atom lower, which isn't used.", "method": "Plane-wave PAW DFT in our DFT code. rev-vdW-DF2 made the structures and vibrations, from starts that learned potentials proposed, and r²SCAN+rVV10, optB88-vdW and RPBE are single points on those structures. optB88-vdW is close kin to rev-vdW-DF2, so their agreement shows little. RPBE has no dispersion, so it binds large fragments too weakly, to the slab and to each other. A star marks what is adsorbed. Energies are electronic, with no zero-point energy unless they say so. PET-MAD ran with D3 dispersion. The slab is Rh100, with its lowest 50 atoms held, in a cell of 1.57 nm² by 25 Å, with a dipole correction. Its k-mesh is 2×2 shifted for structures and 3×3 for energies, which are extrapolated from a Gaussian smearing of 0.2 eV. Each energy had a search for lower electronic states. rev-vdW-DF2's also tested for a magnet, and the other methods have spin only where it found one. In a bond or a structure the slab's atoms are marked (s) and the layer's (l), and z is from the slab's highest atom under the layer alone. Atoms count as bonded within 1.22 times the sum of their covalent radii plus 0.1 Å, and hollows of different stacking aren't told apart. Wavenumbers are with the slab held still, so by the reduced mass the stretch of a bond to one of its atoms is too low, by up to about half where that atom is much the lighter. The layer is held still too, so the stretch of a heavy atom's bond to one of its light atoms can be several times too low. The layer's copies are spectators, and whatever the equation names is added to them. Every structure has that same count, which stay whole on the slab but are arranged anew, and its energy is taken against the layer alone, as its own search arranged it, which needn't be the lowest way. What is added can squeeze the spectators into the rest of a small cell, which can cost more than on a wide face at this coverage. Only a metal atom that is added, bare or in a complex, may bond to spectators, and not if one of its ligands is their like. Any other bond to one counts as another species, and so as another step. Whether such a layer would form, or last at a process's temperature, isn't tested here. Each reactant and product is at its lowest found, in a cell of its own with the whole layer. But H2* was sought by landing the free molecule, so a lower form may lie behind a barrier. A path may pass through such a form, and the values still count from the given one.", "the_layer_alone_in_rev-vdW-DF2": {"copies_by_their_bonds": {"C to 1 Rh (×5)": 4}}, "search": "The learned potential PET-MAD began 18 scans and 40 guesses with the bonds half made, tried tops in 96 further arrangements of the spectators, and refined the lowest. DFT tried 4 of its lowest paths, and a lower one may exist. Moves between sites, of the spectators too, are taken to be faster than the step.", "known_errors": ["Against 15 barriers of small molecules on Ru, Rh, Ir and NiAl, derived from measurements (three are those of functionals that match molecular beams, one of them RPBE), the mean absolute error was 0.41 eV (46% of the mean size) in rev-vdW-DF2, 0.50 (55%) in r²SCAN+rVV10, 0.35 (39%) in optB88-vdW and 0.16 (18%) in RPBE. On average rev-vdW-DF2 put the 7 from the gas 0.56 eV (77%) too low, the 5 splittings on the surface 0.29 eV (31%) too low and the 3 recombinations 0.28 eV (22%) too high. In rev-vdW-DF2, 29 differences between them of over 0.2 eV (0.87 on average) were 58% off, and 86% had the right sign. So rev-vdW-DF2 missed our pass mark (0.2 eV and 25%, with differences under 50% off and 85% right in sign). RPBE met it. Trends between faces are barely tested. No measured case had a halogen, a precursor or a large ligand, or was on Mo or a silicide.", "That check is of clean faces. Among spectators only two values were checked, water's binding among O on Ru and CO's barrier to burning among O on Rh (with 0.44 of a layer, against the measured 0.5), and the mean absolute error was 0.18 eV (20% of the mean size) in rev-vdW-DF2, 0.33 (37%) in r²SCAN+rVV10, 0.18 (21%) in optB88-vdW and 0.27 (30%) in RPBE. These are too few for a pass.", "A lower arrangement may exist. A fragment that is no step's reactant has seldom had such a start.", "Of 161 random states and tops on covered faces, a search twice as long from another seed found one lower by over 0.1 eV for 29 (18%), by 1.12 eV at most, and only a higher one for 25. It found one for 1 of the 2 that had none.", "In 14 random cases with no spin in the narrower cells, VASP's r²SCAN+rVV10 gave the saddles' heights over their two ends within 0.008 eV of this program's on average (1.0% of their mean size), and 0.04 eV at worst."], "outcome": "On the lowest proposed path DFT found no saddle, and its start relaxed straight to the products. The top is no stationary point: DFT relaxed it with its reacting coordinates held where PET-MAD's path was highest, and with springs on any other bond within the adsorbate that was about to part.", "top_above_the_reactants_eV": {"covered": {"rev-vdW-DF2": 0.04, "r²SCAN+rVV10": -0.16, "optB88-vdW": 0.17, "RPBE": 0.35, "range": "0.51 eV, 283% of their mean size (0.33 eV without RPBE)"}, "clean": {"rev-vdW-DF2": 0.02, "r²SCAN+rVV10": 0.01, "optB88-vdW": 0.04, "RPBE": 0.03}}, "top_above_the_free_molecule_eV": {"covered": {"rev-vdW-DF2": -0.03, "r²SCAN+rVV10": -0.21, "optB88-vdW": 0.07, "RPBE": 0.36, "range": "0.57 eV, 340% of their mean size (0.28 eV without RPBE)", "signs": "differ"}, "clean": {"rev-vdW-DF2": -0.45, "r²SCAN+rVV10": -0.64, "optB88-vdW": -0.35, "RPBE": -0.19}}, "top_above_the_products_eV": {"covered": {"rev-vdW-DF2": 0.8, "r²SCAN+rVV10": 0.82, "optB88-vdW": 0.78, "RPBE": 0.85, "range": "0.07 eV, 9% of their mean size (0.04 eV without RPBE)"}, "clean": {"rev-vdW-DF2": 0.59, "r²SCAN+rVV10": 0.63, "optB88-vdW": 0.57, "RPBE": 0.55}}, "reaction_energy_eV": {"covered": {"rev-vdW-DF2": -0.76, "r²SCAN+rVV10": -0.98, "optB88-vdW": -0.61, "RPBE": -0.5, "range": "0.48 eV, 67% of their mean size (0.37 eV without RPBE)", "signs": "agree"}, "clean": {"rev-vdW-DF2": -0.57, "r²SCAN+rVV10": -0.62, "optB88-vdW": -0.53, "RPBE": -0.53}}, "rates": {"about": "By transition-state theory, at kT/h over the highest in free energy of the top and the two sides, with no tunnelling, diffusion or count of equivalent paths. Where two fragments meet, a constant is per site, and is to be multiplied by both coverages. The adsorbate's atoms vibrate harmonically on a rigid slab, with imaginary modes and those under 50 cm⁻¹ raised to that, which understates the entropy of what is loosely bound. They leave out the layer's own vibrations and the entropy of its arrangements.", "°C": [200, 300, 400], "forward": {"rev-vdW-DF2_zero_point_change_to_the_top_eV": 0.0, "rev-vdW-DF2_prefactor_over_the_top_at_300_°C_per_s": "5.9e+10", "log10_rate_constant_per_s": {"rev-vdW-DF2": [10.5, 10.4, 10.4], "r²SCAN+rVV10": [12.6, 12.2, 11.9], "optB88-vdW": [9.1, 9.3, 9.4], "RPBE": [7.2, 7.7, 8.1], "range": [5.4, 4.5, 3.8], "range_without_RPBE": [3.5, 2.9, 2.5]}}, "backward": {"rev-vdW-DF2_zero_point_change_to_the_top_eV": -0.05, "rev-vdW-DF2_prefactor_over_the_top_at_300_°C_per_s": "3.3e+13", "log10_rate_constant_per_s": {"rev-vdW-DF2": [5.4, 6.9, 8.0], "r²SCAN+rVV10": [5.2, 6.7, 7.8], "optB88-vdW": [5.6, 7.1, 8.1], "RPBE": [4.9, 6.5, 7.6], "range": [0.7, 0.6, 0.5], "range_without_RPBE": [0.4, 0.4, 0.3]}}, "from_the_gas": {"about": "Of an ideal gas that is trapped at every collision, and then either leaves or takes this step, on 15 sites a nm². It assumes a free way to where the path begins, which may be a ready hole in the layer, so the real chance may be orders of magnitude lower.", "collisions_per_site_and_s_at_10_Pa": [57000.0, 52000.0, 48000.0], "log10_chance_per_collision_if_the_way_in_is_free": {"rev-vdW-DF2": [-1.2, -1.2, -1.2], "r²SCAN+rVV10": [-0.1, -0.1, -0.2], "optB88-vdW": [-2.3, -2.1, -2.0], "RPBE": [-5.4, -4.7, -4.2], "range": [5.3, 4.6, 4.0], "range_without_RPBE": [2.2, 2.0, 1.8]}}}, "in_rev-vdW-DF2": {"apart": {"H2*": "it lies clear of the slab", "H*": "H to 3 Rh"}, "along_the_path": {"top": {"eV_against_the_top_on_the_structures_mesh": 0.0, "parting_H1–H2_Å": 1.03, "bonded": "H to 1 Rh (×2)"}, "after": {"eV_against_the_top_on_the_structures_mesh": -0.63, "parting_H1–H2_Å": 3.1, "bonded": "H to 3 Rh (×2)"}}, "at_the_top": {"bonds_to_the_slab_Å": {"H1–Rh(s)": [1.65], "H2–Rh(s)": [1.64]}, "bader_charge_e": -0.06, "bader_charges_e": {"H1": -0.01, "H2": -0.05}, "work_function_eV": {"the_layer_alone": 3.66, "with_it": 3.63}, "wavenumbers_cm-1": "345i 225 392 458 1800 1957", "to_the_nearest_spectators_Å": ["H1–H(l) 2.29", "H2–H(l) 2.36", "H2–H(l) 2.47"], "structure_Å": "H1 0.00 0.00 1.21; H2 0.93 -0.36 1.50; Rh(s) 0.92 -0.25 -0.13; H(l) 0.23 1.80 2.61; H(l) -0.10 -2.27 2.43; H(l) 2.86 -1.44 2.59"}}, "notes": ["H2* is bound differently on the clean face (H to 1 Rh (×2)), so the two faces' values are of unlike states.", "Some of the clean face's values are from a cell of another width.", "Where a top lies below the reactants or the products, the barrier is only the rise to the higher of those."], "doubts": ["The barrier to getting through the layer from the gas has no estimate here, and may be what limits this step.", "Some of these results are doubtful; see the notes after them."], "notes_on_the_results": {"doubts": ["In rev-vdW-DF2 1 of 5 starts of H2* didn't stay as they were. The lowest of those became 2 H*, 0.64 eV below the given state, which may be short-lived.", "On PET-MAD 9 of 56 starts of H2* broke up, so it may split where it reaches the slab, as most of those starts put it in a ready hole in the layer. Its state is only the lowest that stayed whole.", "On PET-MAD 30 of 40 starts of H2* on the clean face broke up, so it may split as it lands. Its state is only the lowest that stayed whole."]}, "run_times": ["a search for a fragment's layers with the learned potential PET-MAD (191 atoms): 3,828 s on 16 vCPUs (AMD EPYC).", "anneals by molecular dynamics, and relaxations with a learned potential, and not DFT (152 atoms): 123 s on one shared H100.", "relaxations with a learned potential, and not DFT (152 atoms): 2 s on one shared H100.", "rev-vdW-DF2 relaxation of a slab in our DFT code, 5 runs (152 atoms): 295 to 711 s each on 16 vCPUs (AMD EPYC, Intel Xeon).", "rev-vdW-DF2 single point on a slab in our DFT code, with a search for lower electronic states, 4 runs (152 to 154 atoms): 76 to 3,913 s each on 16 vCPUs (AMD EPYC, Intel Xeon).", "a search for a fragment's poses with the learned potential PET-MAD (102 atoms): 311 s on 16 vCPUs (AMD EPYC).", "a search for a step's saddles with the learned potential PET-MAD, 2 runs (102 to 154 atoms): 1,253 to 3,558 s each on 16 vCPUs (AMD EPYC, Intel Xeon).", "a search for a fragment's poses among spectators with the learned potential PET-MAD (154 atoms): 1,233 s on 16 vCPUs (AMD EPYC).", "rev-vdW-DF2 search for a saddle and its ends in our DFT code, with the learned potential PET-MAD choosing the steps (154 atoms): 3,269 s on 16 vCPUs (Intel Xeon).", "r²SCAN+rVV10 single point on a slab in our DFT code, with a search for lower electronic states, 2 runs (152 to 154 atoms): 557 to 1,234 s each on 16 vCPUs (Intel Xeon).", "optB88-vdW single point on a slab in our DFT code, with a search for lower electronic states, 2 runs (152 to 154 atoms): 382 to 525 s each on 16 vCPUs (Intel Xeon).", "RPBE single point on a slab in our DFT code, with a search for lower electronic states, 2 runs (152 to 154 atoms): 102 to 153 s each on 16 vCPUs (AMD EPYC, Intel Xeon).", "rev-vdW-DF2 force constants of an adsorbate by finite differences in our DFT code (154 atoms): 585 s on 16 vCPUs (Intel Xeon)."]}